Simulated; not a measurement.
{"formula": "Bi3In5S12", "space_group": "C2/m", "property": "surface energy and band edges", "of": {"face": "(1 0 0)", "termination": "S, with S at 0.20 Å and In at 0.33 Å beneath it as cut"}, "method": {"name": "r²SCAN on a slab, with HSE06 for the band edges that are marked so", "program": "dft", "known_error": "In our tests on ten faces, ionisation energies were on average 0.4 eV off in HSE06 and 0.8 in r²SCAN, and up to 1.1 and 1.7 too low (MgO), and seven faces' affinities 0.3 and 0.4 eV off on average, and up to 0.9 and 1.2; the surface energy is untested."}, "notes": ["The cut breaks 7.1 In–S (2.67 Å) bonds per nm², besides 3.6 Bi–S (3.41 Å) contacts, for the two new faces together.", "The slab is bare and stoichiometric. A learned potential (PET-OMat) chose its cut and starting positions, from which r²SCAN relaxed it, with its middle held. A reconstruction may have been missed.", "The remaining notes are on the crystal's structure and ground state.", "With spin–orbit coupling a gap in r²SCAN is usually too narrow, so it needn't be nearer the real one than the gap without."], "caution": "The crystal's structure or ground state is in some doubt; see the notes after the results.", "structure": {"cell": {"a": 33.423, "b": 3.892, "c": 14.464, "beta": 90.36}, "sites": [["Bi", "4i", 0.1344, 0, 0.4855], ["Bi", "4i", 0.3228, 0, 0.7699], ["Bi", "4i", 0.447, 0, 0.2902], ["In", "2a", 0, 0, 0], ["In", "2c", 0, 0, 0.5], ["In", "4i", 0.0698, 0, 0.22], ["In", "4i", 0.2179, 0, 0.9161], ["In", "4i", 0.3264, 0, 0.2799], ["In", "4i", 0.4022, 0, 0.0059], ["S", "4i", 0.0057, 0, 0.3187], ["S", "4i", 0.0621, 0, 0.9013], ["S", "4i", 0.1144, 0, 0.6816], ["S", "4i", 0.1251, 0, 0.1028], ["S", "4i", 0.193, 0, 0.3482], ["S", "4i", 0.2217, 0, 0.7372], ["S", "4i", 0.2277, 0, 0.0902], ["S", "4i", 0.3185, 0, 0.4591], ["S", "4i", 0.3376, 0, 0.1016], ["S", "4i", 0.397, 0, 0.6897], ["S", "4i", 0.4472, 0, 0.4729], ["S", "4i", 0.4661, 0, 0.8947]], "relaxed_in": "r²SCAN", "starting_structure": "a calculated one from the Materials Project", "slab": {"atoms": 80, "thickness_A": 33.4, "surface_cell": {"a": 3.89, "b": 14.46, "gamma": 90.0}}}, "values": {"surface_energy_J_per_m2": 0.28, "ionisation_energy_eV": 6.51, "electron_affinity_eV": 4.86, "ionisation_energy_hse06_eV": 6.82, "electron_affinity_hse06_eV": 4.73, "gap_at_face_eV": 1.65, "tensile_surface_stress_averaged_over_directions_N_per_m": 1.1, "outer_atoms_move_out_from_slab_middle_A": {"S": 0.05}}, "ground_state": {"method": "r²SCAN", "program": "dft", "energy_above_hull_meV_per_atom": 10, "magnetic_order": "none"}, "notes_on_the_results": {"notes": ["The values leave out spin–orbit coupling, which takes the crystal's gap from 1.65 to 1.53 eV, and can move both band edges.", "The remaining notes are on the crystal's structure and ground state.", "The ground state's band edges weren't searched for again with spin–orbit coupling, so its gap with that may be too wide.", "Spin–orbit coupling narrows the gap in r²SCAN little, if at all. In our tests on such compounds of Pb, Bi or Po, that gap was typically 20 to 30% narrower than HSE06's, which may itself be too wide."]}, "run_times": {"this_property": ["The learned potential PET-OMat, first guess at the structure, which DFT may not use (40 atoms): 9 s on 4 vCPUs (AMD EPYC).", "The learned potential PET-OMat, screening and relaxations of candidate slabs, 4 runs (at most 128 atoms): from 98 s (1 face) to 7.9 min (12 faces) on 16 vCPUs (AMD EPYC), summing to 17 min.", "r²SCAN relaxation in a fixed cell, 6 runs (cell with vacuum): from 26 s (40 atoms, 10 k-points, 6 steps) to 2.5 min (160 atoms, 3 k-points, 9 steps) on 16 vCPUs, summing to 8.2 min.", "r²SCAN single point, 22 runs: from 17 s (40 atoms, 18 k-points) to 13 min (160 atoms, 21 k-points, cell with vacuum) on 16 vCPUs (AMD EPYC), summing to 43 min.", "r²SCAN single point (40 atoms, 4 k-points, cell with vacuum): 21 s on 4 vCPUs (AMD EPYC).", "r²SCAN single point with band energies, 4 runs: from 19 s (40 atoms, 20 k-points, bands at 1 k-point) to 3.8 min (160 atoms, 3 k-points, bands at 11 k-points, cell with vacuum) on 16 vCPUs (AMD EPYC), summing to 9.4 min.", "HSE06 single point with band energies (40 atoms, 10 k-points, bands at 4 k-points): 73 s on 32 vCPUs (AMD EPYC).", "HSE06 single point (40 atoms, 4 k-points, cell with vacuum): 8.0 min on 16 vCPUs (AMD EPYC).", "HSE06 single point (80 atoms, 2 k-points, cell with vacuum): 1.9 h on 32 vCPUs (Intel Xeon).", "HSE06 single point, unfinished (80 atoms, 5 k-points, cell with vacuum): 5.0 h on 32 vCPUs (Intel Xeon).", "Together these used 245 vCPU-hours.", "These runs were for 6 cuts of its faces together."]}}